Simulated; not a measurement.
{"title": "Ge dissolved in ZrB₂", "series": ["Ge in conducting borides, oxides and phosphides, between the sites", "Ge in conducting borides, oxides and phosphides, on a metal's site", "Ge in conducting borides, oxides and phosphides, on a non-metal's site", "Guests in ZrB₂, between the sites", "Guests in ZrB₂, on the B site", "Guests in ZrB₂, on the Zr site"], "method": "Plane-wave PAW DFT in our DFT code, in a neutral periodic cell of the ideal crystal, of fixed size, at 0 K, with no zero-point energy or spin–orbit coupling. The learned potentials PET-MAD-S 1.6 and PET-OMat-S 1.0 proposed starting structures, and give none of the values. r²SCAN relaxed them with quicker settings: a 2×2×2 k-mesh, a smearing of 0.2 eV, coarser grids, larger cores for a host's late metals, and plane waves that fade out around 390 eV. r²SCAN's energies are single points at those structures, on a 5×5×5 mesh (interpolated from a coarser one) with that cutoff at 390 eV and a search for lower electronic and magnetic states, and are extrapolated from a smearing of 0.1 eV to none. PBEsol, RPBE and optB86b-vdW gave single points on the coarse mesh, with spin only where r²SCAN has moments and with those structures stretched to each one's own lattice, and take r²SCAN's correction for the mesh.", "definitions": "A solution energy is that of putting one guest atom in the crystal, and is positive where that costs energy. The guest comes from diamond-cubic Ge. A removed host atom goes to a reservoir at either of two limits. Each is where the host meets that pure element (hexagonal close-packed Zr; α-rhombohedral B) or, if that comes first, where the other element's vacancies cost nothing. Each method has its own limits, which are named as in r²SCAN. These are outer bounds, which ignore antisites, the host's other compounds and any that the guest would form. A relaxation volume is by how much the defect would swell the crystal at a fixed shape (which the bulk modulus also assumes), from the cell's pressure. The strain energy is roughly what that swelling would take off the solution energy, and hasn't been taken off. A route's highest saddle includes the making of any vacancy, and so is its activation energy in equilibrium, along its easiest direction. Routes and sites that aren't listed aren't compared, and may be lower.", "known_errors": "These solution energies haven't been checked against measurements. Interstitials' barriers in compounds haven't been checked against measurements. In compounds, activation energies were on average 51% off the measured ones, and 9 of 10 were too high. That misses our mark for the values. In tests, a final mesh 1.6 times as dense moved 9 solution energies by 0.03 eV on average (0.9% of their size, and 0.06 eV at most). Cells of twice the size moved 15 solution energies by 0.05 eV on average (1.4% of their size, and 0.19 eV at most). VASP in our DFT code's place moved 9 solution energies by 0.01 eV on average (0.3% of their size, and 0.03 eV at most).", "doubts": ["Some of these results are doubtful; see the notes after them."], "host": {"name": "ZrB₂", "structure": "AlB₂ type", "space_group": "P6/mmm (191)", "r²SCAN lattice constants, Å": [3.168, 3.168, 3.551], "r²SCAN bulk modulus, GPa": 243, "supercell": "192 sites, at least 12.67 Å from their images", "formation energy, eV per atom": {"r²SCAN": -1.07, "PBEsol": -1.08, "RPBE": -1.0, "optB86b-vdW": -1.05}, "r²SCAN mean Bader charges, e": {"Zr": 1.65, "B": -0.83}, "r²SCAN chemical potentials, in eV from the pure elements'": {"Zr-rich": {"Zr": 0.0, "B": -1.6}, "B-rich": {"Zr": -3.2, "B": 0.0}}}, "sites": {"on the Zr site": {"solution energy, eV": {"against pure Zr": {"r²SCAN": 6.62, "PBEsol": 6.19, "RPBE": 5.99, "optB86b-vdW": 6.12}, "Zr-rich": {"r²SCAN": 6.62, "PBEsol": 6.19, "RPBE": 5.99, "optB86b-vdW": 6.12}, "B-rich": {"r²SCAN": 3.42, "PBEsol": 2.94, "RPBE": 3.01, "optB86b-vdW": 2.96}}, "agreement": "r²SCAN, PBEsol, RPBE and optB86b-vdW put its value against pure Zr from 5.99 to 6.62 eV, a spread of 10% of r²SCAN's value.", "in r²SCAN": {"guest's nearest atoms' distances, Å": {"B": [2.57, 2.57, 2.57, 2.57, 2.58, 2.58, 2.58, 2.58, 2.58, 2.58, 2.59, 2.59], "Zr": [3.13, 3.13, 3.13, 3.14, 3.14, 3.15]}, "guest's Bader charge, e": 0.57, "guest's Bader volume, Å³": 13.3, "guest's moment, μB": 0.0, "relaxation volume, Å³": 0.3, "those distances in the perfect crystal, Å": {"B": [2.55, 2.55, 2.55, 2.55, 2.55, 2.55, 2.55, 2.55, 2.55, 2.55, 2.55, 2.55], "Zr": [3.17, 3.17, 3.17, 3.17, 3.17, 3.17]}, "guest's distance from the site, Å": 0.01, "largest move of a host atom, Å": 0.04, "strain energy of the fixed cell, eV": 0.0, "atoms around the guest (x y z from it, Å)": "B 0.00 -1.82 1.81; B -1.58 -0.91 1.81; B 1.59 -0.90 1.81; B 0.00 -1.82 -1.82; B -1.58 -0.91 -1.82; B -1.58 0.92 1.81; B 1.59 -0.90 -1.82; B -1.58 0.92 -1.82; B 1.59 0.93 1.81; B 0.01 1.84 1.81; B 1.59 0.93 -1.82; B 0.01 1.84 -1.82; Zr -1.56 -2.71 0.00; Zr 1.57 -2.71 0.00; Zr -3.13 0.01 0.00; Zr 3.14 0.01 0.00; Zr -1.56 2.73 0.00; Zr 1.57 2.73 0.00"}}, "on the B site": {"solution energy, eV": {"against pure B": {"r²SCAN": 3.22, "PBEsol": 3.1, "RPBE": 3.28, "optB86b-vdW": 3.2}, "Zr-rich": {"r²SCAN": 1.62, "PBEsol": 1.48, "RPBE": 1.79, "optB86b-vdW": 1.62}, "B-rich": {"r²SCAN": 3.22, "PBEsol": 3.1, "RPBE": 3.28, "optB86b-vdW": 3.2}}, "agreement": "r²SCAN, PBEsol, RPBE and optB86b-vdW put its value against pure B from 3.10 to 3.28 eV, a spread of 6% of r²SCAN's value.", "in r²SCAN": {"guest's nearest atoms' distances, Å": {"B": [2.01, 2.01, 2.01]}, "guest's Bader charge, e": -0.82, "guest's Bader volume, Å³": 14.4, "guest's moment, μB": 0.0, "relaxation volume, Å³": 10.9, "those distances in the perfect crystal, Å": {"B": [1.83, 1.83, 1.83]}, "guest's distance from the site, Å": 0.0, "largest move of a host atom, Å": 0.18, "strain energy of the fixed cell, eV": 0.05, "atoms around the guest (x y z from it, Å)": "B -1.74 1.00 0.00; B 1.74 1.01 0.00; B 0.00 -2.01 0.00; Zr 0.00 1.88 1.83; Zr 0.00 1.88 -1.83; Zr -1.63 -0.94 1.83; Zr 1.63 -0.94 1.83; Zr -1.63 -0.94 -1.83; Zr 1.63 -0.94 -1.83; B 3.20 0.00 0.00; B 1.61 2.77 0.00; B -1.60 -2.78 0.00; B 1.60 -2.78 0.00; B -3.20 0.01 0.00; B -1.61 2.77 0.00"}}, "added, as an interstitial": {"solution energy, eV": {"r²SCAN": 8.57, "PBEsol": 8.5, "RPBE": 8.43, "optB86b-vdW": 8.41}, "agreement": "r²SCAN, PBEsol, RPBE and optB86b-vdW put it from 8.41 to 8.57 eV, a spread of 2% of r²SCAN's value.", "in r²SCAN": {"form": "The guest is on a site of B, 0.04 Å from its centre. An atom of B (3.2 Å from the guest) lies off the sites, 1.45 Å from an atom of B.", "guest's nearest atoms' distances, Å": {"B": [2.02, 2.03, 2.04], "Zr": [2.62, 2.62]}, "guest's Bader charge, e": -0.83, "guest's Bader volume, Å³": 14.6, "guest's moment, μB": 0.0, "relaxation volume, Å³": 24.4, "atoms around the guest (x y z from it, Å)": "B -0.02 2.02 0.00; B -1.77 -1.00 0.00; B 1.85 -0.84 0.00; Zr -0.03 -1.86 1.84; Zr -0.03 -1.86 -1.84; Zr 1.62 0.97 1.83; Zr 1.62 0.97 -1.83; Zr -1.64 0.96 1.83; Zr -1.64 0.96 -1.83; B 1.57 2.80 0.00; B -3.22 0.02 0.00; B 0.76 -3.14 0.00; B -1.62 2.80 0.00; B 2.07 -2.52 0.00; B 3.26 0.10 0.00; B -1.80 -2.78 0.00", "strain energy of the fixed cell, eV": 0.23}}}, "compared": {"Zr-rich": {"lowest of these sites": {"r²SCAN": "B site", "PBEsol": "B site", "RPBE": "B site", "optB86b-vdW": "B site"}, "each route's highest saddle over the guest on its lowest site, eV": {"as an interstitial": {"r²SCAN": 11.81, "PBEsol": 11.74, "RPBE": 11.28, "optB86b-vdW": 11.51}, "by Zr vacancies": {"r²SCAN": 13.83, "PBEsol": 14.38, "RPBE": 12.94, "optB86b-vdW": 13.72}}, "lowest of these routes": {"r²SCAN": "as an interstitial", "PBEsol": "as an interstitial", "RPBE": "as an interstitial", "optB86b-vdW": "as an interstitial"}}, "B-rich": {"lowest of these sites": {"r²SCAN": "B site", "PBEsol": "Zr site", "RPBE": "Zr site", "optB86b-vdW": "Zr site"}, "each route's highest saddle over the guest on its lowest site, eV": {"as an interstitial": {"r²SCAN": 10.21, "PBEsol": 10.27, "RPBE": 10.06, "optB86b-vdW": 10.17}, "by Zr vacancies": {"r²SCAN": 5.83, "PBEsol": 6.43, "RPBE": 5.75, "optB86b-vdW": 6.06}}, "lowest of these routes": {"r²SCAN": "by Zr vacancies", "PBEsol": "by Zr vacancies", "RPBE": "by Zr vacancies", "optB86b-vdW": "by Zr vacancies"}}}, "notes_on_the_results": {"doubts": ["The route as an interstitial has doubts, which its own record lists.", "The route by Zr vacancies has doubts, which its own record lists."]}, "run_times": ["r²SCAN relaxation of the perfect supercell, in our DFT code (192 atoms): 78 s on 16 vCPUs (AMD EPYC).", "r²SCAN single points at the full cutoff, on the fine mesh with a search for lower electronic states, and on the coarse mesh, in our DFT code (192 atoms): 706 s on 16 vCPUs (Intel Xeon).", "single points in PBEsol, RPBE, optB86b-vdW, in our DFT code (192 atoms): 275 s on 8 vCPUs (AMD EPYC).", "relaxations of a reference crystal or molecule in each functional, in our DFT code, 8 runs (2 to 36 atoms): 6 to 49 s each on 8 vCPUs (AMD EPYC).", "a search for single sites' forms with the learned potential PET-OMat-S 1.0, which only proposes structures, 2 runs (192 atoms): 119 to 125 s each on 4 vCPUs (AMD EPYC).", "r²SCAN relaxations of one site, in our DFT code, 2 runs (192 atoms): 129 to 132 s each on 8 vCPUs (Intel Xeon 6975P-C).", "r²SCAN single points at the full cutoff, on the fine mesh with a search for lower electronic states, and on the coarse mesh, in our DFT code, 6 runs (192 to 193 atoms): 29 to 34 s each on one H100.", "single points in PBEsol, RPBE, optB86b-vdW, in our DFT code, 3 runs (192 to 193 atoms): 10 to 23 s each on one H100.", "a search for forms and paths with the learned potential PET-OMat-S 1.0, which only proposes structures (193 atoms): 10,346 s on 8 vCPUs (AMD EPYC).", "a stretch of the search for the lowest path, which is many r²SCAN relaxations and elastic bands, in our DFT code, 2 runs (193 atoms): 2,629 to 2,654 s each on one H100.", "a search for forms and paths with the learned potential PET-MAD-S 1.6, which only proposes structures (193 atoms): 11,568 s on 8 vCPUs (AMD EPYC)."]}